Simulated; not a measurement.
{"material": "amorphous Hf₂Ta₂O₉ on Si", "family": "amorphous insulators on silicon, germanium and other cubic channels", "design": {"channel": "Si", "host": "Ta", "guest": "Hf", "share": 0.5, "nitrogen": 0}, "what": "one periodic stack of amorphous Hf₂Ta₂O₉ and Si(001), with two interfaces", "formula": "Hf16Ta16O88Si88", "method": "A stack is periodic, with two abrupt interfaces on Si(001), and has no native oxide, interlayer, hydrogen or fixed charge. The insulator has just enough extra anions to take the electrons of the faces' cut bonds. The insulator was melted and quenched between the faces by the learned potential PET-MAD, with every mass set to 25 u, under restraints that keep the channel whole, its back bonds free of anions, the anions apart and the film unpolarised. Then r²SCAN relaxed it for up to about eight steps at one k-point, with the channel's inner planes held, and lined up the two sides by the potentials at their atoms. The insulator's edges are medians over 6 cells of the glass alone, which PET-MAD quenched and r²SCAN relaxed. They are from PBE0 with 1/ε∞ of exact exchange, in one snapshot of PET-MAD's zero-point and 300 K vibrations. The channel's edges are HSE06's at r²SCAN's lattice, with the valence edge raised as spin–orbit coupling raises r²SCAN's. The code is our DFT code, but for the channel's lattice and spin–orbit shift and the glass's ε∞, which are VASP's.", "check_against_measurements": {"summary": "This method failed its check, against internal photoemission from one group on 12 channels and photoemission from seven groups on silicon. Between channels, a change in the insulator's conduction edge over the channel's valence edge was 0.68 eV off (root mean square), where 0.5 was allowed and predicting no change gives 0.70. A change of insulator was 0.69 eV off for electrons, against 0.64, and 0.87 for holes, against 0.92. Without silica, both were about twice as far off as predicting no change. Against internal photoemission, the conduction edges of insulators other than silica lay 0.5 eV too low on silicon, on average, and 0.5 eV too high on germanium. Barriers for holes were 0.7 eV too high on average, and Al₂O₃'s and HfO₂'s on silicon 0.9 to 2.3 eV too high. Nine of the alloy channels weren't compared, SiGe among them. The channel's gap, which the barrier for electrons subtracts, is unchecked, as are the density, the permittivity and the bonds.", "properties": {}}, "caveats": ["The potential feels no long-range field, and it sets where the ions near the interface end up, and so the interface's dipole. Melting eight pairs again in r²SCAN moved their mean barriers by up to 0.7 eV, and the standard errors leave that out.", "A stack has a gap if r²SCAN gives it over 0.3 eV at its one k-point. The others are averaged in, and the mean is unsound if they are the majority.", "By our own rule, a cell is partly crystallised if its cations' strongest Bragg peak is over half a perfect crystal's. Glassy ones have 0.15 to 0.4 of it, and some lie between.", "The hybrid's gaps of these glasses can miss those of real films by about 2 eV either way. Silica's is 9.9 eV against a measured 8.9 (Afanas'ev and Stesmans, 2000)."], "against_photoemission": "This very pair wasn't compared. In the check's Al₂Hf₂O₇ on Si, the insulator's conduction edge over the channel's valence edge is 0.76 eV below one group's measured value, and the barrier for holes is 1.77 eV above one group's measured value. In the check's HfO₂ on Si, the insulator's conduction edge over the channel's valence edge is 0.65 eV below the median of 3 series of measurements (whose values span 0.1 eV), and the barrier for holes is 1.12 eV above the median of 6 series of measurements (whose values span 0.6 eV). In the check's Hf₀.₇Si₀.₃O₂ on Si, the insulator's conduction edge over the channel's valence edge is 0.37 eV below the median of 2 series of measurements (whose values span 0.5 eV), and the barrier for holes is 1.20 eV above the median of 2 series of measurements (whose values span 0.6 eV). In the check's Hf₀.₉Si₀.₁O₂ on Si, the insulator's conduction edge over the channel's valence edge is 0.25 eV below one group's measured value, and the barrier for holes is 0.63 eV above one group's measured value. In the check's Ta₂O₅ on Si, the barrier for holes is 0.53 eV above one group's measured value. This design may miss by another amount.", "this_stack": {"electron_barrier_ev": 1.178, "hole_barrier_ev": 3.583, "r2scan_gap_at_one_k_point_ev": 1.254}, "mean_of_all_stacks": {"electron_barrier_ev": 1.043, "hole_barrier_ev": 3.718, "percent_with_a_gap": 100.0}, "partly_crystallised": false, "strongest_bragg_peak_of_the_cations": 0.246, "mean_atom_of_the_channel_faces": {"bonds_to_insulator_anions": 2.0, "bonds_to_insulator_cations": 0.0, "bonds_along_the_face": 0.0, "share_with_under_four_bonds": 0.0}, "largest_force_left_ev_angstrom": 0.097, "quench_ps": 13.8, "structure_from_learned_potential": {"lattice_angstrom": [[10.88, 0.0, 0.0], [0.0, 10.88, 0.0], [0.0, 0.0, 31.388]], "sites_fractional": [["Si", 0.0238, 0.0335, 0.4279], ["Si", 0.2322, 0.2306, 0.4302], ["Si", 0.9784, 0.4849, 0.4322], ["Si", 0.2649, 0.7772, 0.4399], ["Si", 0.4836, 0.9764, 0.44], ["Si", 0.7753, 0.2771, 0.431], ["Si", 0.5237, 0.5221, 0.4333], ["Si", 0.7303, 0.7251, 0.4325], ["Si", 0.1258, 0.3787, 0.3901], ["Si", 0.3809, 0.1193, 0.3923], ["Si", 0.1295, 0.8776, 0.3913], ["Si", 0.3723, 0.6314, 0.3944], ["Si", 0.6263, 0.3788, 0.3895], ["Si", 0.8757, 0.133, 0.3872], ["Si", 0.6224, 0.8747, 0.3927], ["Si", 0.8745, 0.6255, 0.3888], ["Si", 0.0033, 0.255, 0.3452], ["Si", 0.2535, 0.0009, 0.3469], ["Si", 0.0023, 0.7529, 0.3477], ["Si", 0.2529, 0.5044, 0.3484], ["Si", 0.5004, 0.2491, 0.3481], ["Si", 0.7484, 0.9992, 0.3479], ["Si", 0.4986, 0.7504, 0.348], ["Si", 0.7503, 0.5009, 0.3455], ["Si", 0.125, 0.125, 0.3033], ["Si", 0.375, 0.375, 0.3033], ["Si", 0.125, 0.625, 0.3033], ["Si", 0.375, 0.875, 0.3033], ["Si", 0.625, 0.125, 0.3033], ["Si", 0.875, 0.375, 0.3033], ["Si", 0.625, 0.625, 0.3033], ["Si", 0.875, 0.875, 0.3033], ["Si", 0.0, 0.0, 0.26], ["Si", 0.25, 0.25, 0.26], ["Si", 0.0, 0.5, 0.26], ["Si", 0.25, 0.75, 0.26], ["Si", 0.5, 0.0, 0.26], ["Si", 0.75, 0.25, 0.26], ["Si", 0.5, 0.5, 0.26], ["Si", 0.75, 0.75, 0.26], ["Si", 0.125, 0.375, 0.2166], ["Si", 0.375, 0.125, 0.2166], ["Si", 0.125, 0.875, 0.2166], ["Si", 0.375, 0.625, 0.2166], ["Si", 0.625, 0.375, 0.2166], ["Si", 0.875, 0.125, 0.2166], ["Si", 0.625, 0.875, 0.2166], ["Si", 0.875, 0.625, 0.2166], ["Si", 0.0, 0.25, 0.1733], ["Si", 0.25, 0.0, 0.1733], ["Si", 0.0, 0.75, 0.1733], ["Si", 0.25, 0.5, 0.1733], ["Si", 0.5, 0.25, 0.1733], ["Si", 0.75, 0.0, 0.1733], ["Si", 0.5, 0.75, 0.1733], ["Si", 0.75, 0.5, 0.1733], ["Si", 0.125, 0.125, 0.13], ["Si", 0.375, 0.375, 0.13], ["Si", 0.125, 0.625, 0.13], ["Si", 0.375, 0.875, 0.13], ["Si", 0.625, 0.125, 0.13], ["Si", 0.875, 0.375, 0.13], ["Si", 0.625, 0.625, 0.13], ["Si", 0.875, 0.875, 0.13], ["Si", 0.9974, 0.9976, 0.0858], ["Si", 0.2495, 0.2542, 0.0876], ["Si", 0.994, 0.5038, 0.0871], ["Si", 0.2479, 0.7538, 0.0841], ["Si", 0.4964, 0.999, 0.0875], ["Si", 0.75, 0.2515, 0.0851], ["Si", 0.4969, 0.4987, 0.085], ["Si", 0.7509, 0.7503, 0.0857], ["Si", 0.1181, 0.3768, 0.0461], ["Si", 0.3698, 0.1242, 0.0454], ["Si", 0.1155, 0.8753, 0.039], ["Si", 0.3706, 0.6233, 0.0405], ["Si", 0.6222, 0.3739, 0.0405], ["Si", 0.8725, 0.1203, 0.0421], ["Si", 0.619, 0.8739, 0.0442], ["Si", 0.8757, 0.6267, 0.0406], ["Si", 0.0174, 0.2333, 0.0024], ["Si", 0.2221, 0.029, 0.0011], ["Si", 0.009, 0.733, 0.9915], ["Si", 0.2113, 0.523, 0.0019], ["Si", 0.5169, 0.2185, 0.0018], ["Si", 0.7248, 0.012, 0.0003], ["Si", 0.5229, 0.7259, 0.0002], ["Si", 0.7311, 0.5197, 0.9987], ["O", 0.3237, 0.9558, 0.7808], ["O", 0.496, 0.2789, 0.6296], ["O", 0.0205, 0.5165, 0.5635], ["Ta", 0.1022, 0.8719, 0.6051], ["Hf", 0.0591, 0.5892, 0.6227], ["Ta", 0.9874, 0.8014, 0.7917], ["O", 0.0088, 0.7584, 0.6443], ["O", 0.2677, 0.1974, 0.6404], ["Ta", 0.363, 0.3704, 0.9238], ["O", 0.3117, 0.7759, 0.7062], ["O", 0.131, 0.9602, 0.6661], ["O", 0.5523, 0.0124, 0.9103], ["Hf", 0.8563, 0.3496, 0.6115], ["Hf", 0.6507, 0.1092, 0.8708], ["O", 0.5615, 0.0133, 0.8186], ["O", 0.9343, 0.0997, 0.7116], ["O", 0.878, 0.3791, 0.445], ["Ta", 0.8182, 0.3592, 0.7968], ["O", 0.5822, 0.8841, 0.7323], ["O", 0.1171, 0.6286, 0.9838], ["O", 0.9494, 0.3069, 0.9646], ["O", 0.3903, 0.4654, 0.8722], ["O", 0.4805, 0.4977, 0.9426], ["O", 0.2472, 0.4436, 0.9593], ["Ta", 0.8695, 0.8961, 0.5117], ["O", 0.5533, 0.0237, 0.4823], ["O", 0.9471, 0.4663, 0.6465], ["Hf", 0.9551, 0.9332, 0.6891], ["Hf", 0.3904, 0.0999, 0.8192], ["Hf", 0.8155, 0.8415, 0.9074], ["O", 0.7963, 0.525, 0.7859], ["O", 0.9543, 0.9884, 0.4722], ["O", 0.7817, 0.9828, 0.8678], ["O", 0.2919, 0.9709, 0.9602], ["O", 0.6286, 0.6234, 0.4475], ["O", 0.9453, 0.9753, 0.6218], ["Ta", 0.6702, 0.909, 0.78], ["Ta", 0.1223, 0.6049, 0.5228], ["Hf", 0.4092, 0.9132, 0.9179], ["O", 0.7015, 0.4547, 0.6079], ["O", 0.4459, 0.252, 0.9571], ["O", 0.3567, 0.4407, 0.7895], ["Ta", 0.1143, 0.2982, 0.8495], ["O", 0.9837, 0.2607, 0.8857], ["Hf", 0.7549, 0.6246, 0.8383], ["O", 0.6807, 0.2855, 0.8242], ["O", 0.3907, 0.7556, 0.877], ["O", 0.1599, 0.0204, 0.5753], ["O", 0.1264, 0.1311, 0.4452], ["O", 0.6136, 0.0152, 0.6113], ["O", 0.075, 0.888, 0.7422], ["O", 0.7364, 0.0734, 0.7647], ["O", 0.8384, 0.455, 0.8649], ["O", 0.1644, 0.4075, 0.7443], ["O", 0.2808, 0.1428, 0.724], ["O", 0.3242, 0.9864, 0.8659], ["O", 0.7677, 0.9415, 0.9575], ["Ta", 0.5322, 0.4419, 0.615], ["O", 0.5943, 0.5306, 0.8481], ["O", 0.2542, 0.5059, 0.5207], ["O", 0.7608, 0.9909, 0.5427], ["O", 0.1937, 0.7308, 0.4823], ["O", 0.7975, 0.2186, 0.6513], ["O", 0.6226, 0.1184, 0.9894], ["O", 0.0219, 0.5517, 0.4757], ["Hf", 0.7842, 0.0669, 0.6104], ["O", 0.9777, 0.8497, 0.5515], ["Ta", 0.8512, 0.3506, 0.9148], ["Hf", 0.2861, 0.831, 0.827], ["O", 0.6387, 0.6354, 0.9898], ["O", 0.2948, 0.2889, 0.4719], ["O", 0.4726, 0.2239, 0.8643], ["O", 0.4558, 0.4713, 0.5643], ["O", 0.8424, 0.8578, 0.7611], ["Ta", 0.1698, 0.1857, 0.5926], ["O", 0.6895, 0.7071, 0.8969], ["O", 0.73, 0.2365, 0.9097], ["O", 0.2259, 0.2106, 0.8091], ["O", 0.3983, 0.3383, 0.7055], ["O", 0.2546, 0.2806, 0.555], ["O", 0.2699, 0.822, 0.6205], ["Hf", 0.5721, 0.9372, 0.6676], ["O", 0.976, 0.2994, 0.8045], ["O", 0.465, 0.5537, 0.6518], ["O", 0.3979, 0.0051, 0.6759], ["O", 0.7935, 0.774, 0.478], ["O", 0.1088, 0.8582, 0.83], ["O", 0.136, 0.7132, 0.5724], ["O", 0.3739, 0.8771, 0.4519], ["O", 0.7255, 0.2172, 0.4747], ["Hf", 0.2498, 0.9489, 0.7168], ["O", 0.7641, 0.9766, 0.676], ["O", 0.7599, 0.2136, 0.5694], ["O", 0.234, 0.2809, 0.8937], ["O", 0.1233, 0.1352, 0.9855], ["O", 0.9528, 0.7745, 0.9457], ["Hf", 0.4986, 0.375, 0.8275], ["O", 0.4554, 0.237, 0.7816], ["Ta", 0.4191, 0.1882, 0.6755], ["Ta", 0.3532, 0.7052, 0.6545], ["Hf", 0.187, 0.5418, 0.7876], ["O", 0.4744, 0.4574, 0.4763], ["O", 0.7755, 0.4717, 0.9518], ["Hf", 0.642, 0.1441, 0.5222], ["O", 0.2916, 0.6845, 0.7927], ["O", 0.6561, 0.7598, 0.8095], ["O", 0.5851, 0.1396, 0.6943], ["O", 0.4973, 0.2462, 0.531], ["O", 0.2257, 0.5811, 0.6452], ["O", 0.0337, 0.6468, 0.776], ["O", 0.132, 0.4657, 0.842], ["Hf", 0.5101, 0.6202, 0.8985], ["Ta", 0.2977, 0.3014, 0.7532], ["O", 0.5106, 0.782, 0.6456], ["Ta", 0.7673, 0.1527, 0.7134], ["Ta", 0.3798, 0.3688, 0.5177], ["O", 0.4799, 0.7636, 0.9515], ["O", 0.0121, 0.248, 0.5965], ["O", 0.7838, 0.3086, 0.7399], ["O", 0.8904, 0.7565, 0.8444]]}, "structure_after_r2scan": {"lattice_angstrom": [[10.88, 0.0, 0.0], [0.0, 10.88, 0.0], [0.0, 0.0, 31.388]], "sites_fractional": [["Si", 0.0269, 0.033, 0.4281], ["Si", 0.2344, 0.2277, 0.4287], ["Si", 0.9769, 0.4821, 0.4316], ["Si", 0.2664, 0.7736, 0.4397], ["Si", 0.482, 0.9727, 0.4391], ["Si", 0.777, 0.2751, 0.4293], ["Si", 0.5251, 0.5217, 0.4319], ["Si", 0.7309, 0.7222, 0.4315], ["Si", 0.1269, 0.3782, 0.3906], ["Si", 0.3812, 0.116, 0.3915], ["Si", 0.1296, 0.8751, 0.392], ["Si", 0.3727, 0.6299, 0.3941], ["Si", 0.6261, 0.3764, 0.3892], ["Si", 0.8777, 0.1302, 0.3871], ["Si", 0.6236, 0.8737, 0.3929], ["Si", 0.8755, 0.6237, 0.3884], ["Si", 0.0039, 0.2548, 0.3452], ["Si", 0.2522, 0.9988, 0.3466], ["Si", 0.0023, 0.7525, 0.3474], ["Si", 0.2526, 0.5038, 0.348], ["Si", 0.4997, 0.2478, 0.3475], ["Si", 0.7484, 0.9986, 0.3476], ["Si", 0.4989, 0.7501, 0.3477], ["Si", 0.7498, 0.4998, 0.3452], ["Si", 0.125, 0.125, 0.3033], ["Si", 0.375, 0.375, 0.3033], ["Si", 0.125, 0.625, 0.3033], ["Si", 0.375, 0.875, 0.3033], ["Si", 0.625, 0.125, 0.3033], ["Si", 0.875, 0.375, 0.3033], ["Si", 0.625, 0.625, 0.3033], ["Si", 0.875, 0.875, 0.3033], ["Si", 0.0, 0.0, 0.26], ["Si", 0.25, 0.25, 0.26], ["Si", 0.0, 0.5, 0.26], ["Si", 0.25, 0.75, 0.26], ["Si", 0.5, 0.0, 0.26], ["Si", 0.75, 0.25, 0.26], ["Si", 0.5, 0.5, 0.26], ["Si", 0.75, 0.75, 0.26], ["Si", 0.125, 0.375, 0.2166], ["Si", 0.375, 0.125, 0.2166], ["Si", 0.125, 0.875, 0.2166], ["Si", 0.375, 0.625, 0.2166], ["Si", 0.625, 0.375, 0.2166], ["Si", 0.875, 0.125, 0.2166], ["Si", 0.625, 0.875, 0.2166], ["Si", 0.875, 0.625, 0.2166], ["Si", 0.0, 0.25, 0.1733], ["Si", 0.25, 0.0, 0.1733], ["Si", 0.0, 0.75, 0.1733], ["Si", 0.25, 0.5, 0.1733], ["Si", 0.5, 0.25, 0.1733], ["Si", 0.75, 0.0, 0.1733], ["Si", 0.5, 0.75, 0.1733], ["Si", 0.75, 0.5, 0.1733], ["Si", 0.125, 0.125, 0.13], ["Si", 0.375, 0.375, 0.13], ["Si", 0.125, 0.625, 0.13], ["Si", 0.375, 0.875, 0.13], ["Si", 0.625, 0.125, 0.13], ["Si", 0.875, 0.375, 0.13], ["Si", 0.625, 0.625, 0.13], ["Si", 0.875, 0.875, 0.13], ["Si", 0.9989, 0.9968, 0.086], ["Si", 0.2517, 0.2526, 0.0877], ["Si", 0.9969, 0.5019, 0.0874], ["Si", 0.249, 0.7527, 0.0845], ["Si", 0.4977, 0.9987, 0.0875], ["Si", 0.7513, 0.2499, 0.0856], ["Si", 0.4972, 0.4987, 0.0856], ["Si", 0.7517, 0.7501, 0.086], ["Si", 0.1218, 0.3753, 0.0461], ["Si", 0.3728, 0.1242, 0.045], ["Si", 0.1192, 0.8748, 0.0395], ["Si", 0.3727, 0.6239, 0.0406], ["Si", 0.623, 0.3735, 0.0419], ["Si", 0.8752, 0.1203, 0.0423], ["Si", 0.6212, 0.8745, 0.0441], ["Si", 0.8785, 0.6267, 0.0417], ["Si", 0.0225, 0.2306, 0.0031], ["Si", 0.227, 0.0268, 0.0015], ["Si", 0.0134, 0.7317, 0.9937], ["Si", 0.2149, 0.5222, 0.0025], ["Si", 0.5211, 0.2196, 0.0022], ["Si", 0.7279, 0.0127, 0.0008], ["Si", 0.5262, 0.7257, 0.0006], ["Si", 0.7328, 0.5188, 0.0017], ["O", 0.341, 0.957, 0.779], ["O", 0.5054, 0.2759, 0.6277], ["O", 0.0214, 0.5098, 0.5647], ["Ta", 0.1095, 0.8617, 0.6031], ["Hf", 0.0663, 0.5813, 0.6234], ["Ta", 0.0021, 0.8049, 0.7916], ["O", 0.0179, 0.7522, 0.6443], ["O", 0.2778, 0.1889, 0.6386], ["Ta", 0.3722, 0.3774, 0.9241], ["O", 0.3195, 0.7719, 0.7053], ["O", 0.1423, 0.9545, 0.6642], ["O", 0.5605, 0.012, 0.9115], ["Hf", 0.868, 0.3476, 0.6068], ["Hf", 0.6592, 0.1072, 0.8726], ["O", 0.5775, 0.0194, 0.818], ["O", 0.9489, 0.0982, 0.7081], ["O", 0.8771, 0.3773, 0.4454], ["Ta", 0.8302, 0.357, 0.7861], ["O", 0.5989, 0.8868, 0.7326], ["O", 0.1202, 0.627, 0.9843], ["O", 0.9586, 0.3042, 0.9643], ["O", 0.4066, 0.4684, 0.8714], ["O", 0.4884, 0.5038, 0.9422], ["O", 0.2535, 0.4468, 0.9589], ["Ta", 0.8759, 0.8871, 0.5104], ["O", 0.551, 0.0216, 0.4817], ["O", 0.9518, 0.4586, 0.6461], ["Hf", 0.9681, 0.9295, 0.6879], ["Hf", 0.4036, 0.1034, 0.8177], ["Hf", 0.8256, 0.8433, 0.9085], ["O", 0.8177, 0.5254, 0.7862], ["O", 0.9616, 0.9848, 0.473], ["O", 0.7922, 0.9841, 0.8679], ["O", 0.2967, 0.97, 0.9599], ["O", 0.6291, 0.622, 0.4473], ["O", 0.9539, 0.9677, 0.62], ["Ta", 0.6875, 0.9151, 0.7802], ["Ta", 0.123, 0.597, 0.5216], ["Hf", 0.4156, 0.9137, 0.918], ["O", 0.71, 0.4492, 0.6028], ["O", 0.4532, 0.2569, 0.9569], ["O", 0.3687, 0.4418, 0.7877], ["Ta", 0.1245, 0.3039, 0.8473], ["O", 0.9957, 0.2742, 0.8843], ["Hf", 0.7733, 0.623, 0.8394], ["O", 0.6947, 0.3047, 0.8179], ["O", 0.403, 0.7592, 0.876], ["O", 0.1672, 0.0084, 0.5737], ["O", 0.128, 0.1315, 0.4457], ["O", 0.624, 0.0099, 0.611], ["O", 0.0902, 0.8903, 0.7411], ["O", 0.7536, 0.0823, 0.7627], ["O", 0.8556, 0.4824, 0.8734], ["O", 0.1788, 0.4121, 0.7416], ["O", 0.2918, 0.1418, 0.7226], ["O", 0.34, 0.9894, 0.8645], ["O", 0.7723, 0.9441, 0.9574], ["Ta", 0.5408, 0.4384, 0.6116], ["O", 0.6065, 0.539, 0.8456], ["O", 0.2495, 0.4918, 0.5189], ["O", 0.7674, 0.9843, 0.5408], ["O", 0.1974, 0.7227, 0.4826], ["O", 0.8099, 0.2142, 0.6471], ["O", 0.628, 0.1212, 0.989], ["O", 0.0176, 0.5478, 0.4762], ["Hf", 0.7942, 0.0618, 0.6069], ["O", 0.9808, 0.8337, 0.5509], ["Ta", 0.8615, 0.3587, 0.9162], ["Hf", 0.3021, 0.8343, 0.8254], ["O", 0.6426, 0.6353, 0.9913], ["O", 0.3043, 0.2822, 0.4699], ["O", 0.4912, 0.2255, 0.8617], ["O", 0.4533, 0.4693, 0.5632], ["O", 0.8595, 0.8655, 0.7604], ["Ta", 0.1796, 0.1748, 0.5905], ["O", 0.7007, 0.71, 0.897], ["O", 0.7411, 0.2447, 0.9055], ["O", 0.2365, 0.2121, 0.8069], ["O", 0.4111, 0.3351, 0.7036], ["O", 0.266, 0.2654, 0.5527], ["O", 0.2793, 0.8143, 0.6194], ["Hf", 0.5834, 0.9335, 0.6674], ["O", 0.9843, 0.3, 0.8016], ["O", 0.4773, 0.5492, 0.6497], ["O", 0.4095, 0.0015, 0.6748], ["O", 0.7961, 0.769, 0.4769], ["O", 0.1253, 0.8636, 0.8288], ["O", 0.1444, 0.7029, 0.5727], ["O", 0.3734, 0.8741, 0.4529], ["O", 0.7282, 0.2115, 0.4727], ["Hf", 0.2616, 0.9473, 0.7153], ["O", 0.7766, 0.9747, 0.6748], ["O", 0.7718, 0.2072, 0.5663], ["O", 0.2478, 0.2892, 0.8901], ["O", 0.128, 0.1329, 0.9858], ["O", 0.9587, 0.7755, 0.9475], ["Hf", 0.5128, 0.3801, 0.8257], ["O", 0.466, 0.2399, 0.7799], ["Ta", 0.4289, 0.1854, 0.6732], ["Ta", 0.3619, 0.7, 0.6537], ["Hf", 0.2023, 0.546, 0.785], ["O", 0.4762, 0.4583, 0.4755], ["O", 0.7782, 0.4663, 0.9558], ["Hf", 0.647, 0.1378, 0.5198], ["O", 0.3095, 0.6855, 0.7925], ["O", 0.6762, 0.7673, 0.8093], ["O", 0.5962, 0.1355, 0.6921], ["O", 0.5098, 0.2487, 0.5299], ["O", 0.2336, 0.575, 0.6465], ["O", 0.0486, 0.6516, 0.7745], ["O", 0.1435, 0.4708, 0.8387], ["Hf", 0.5216, 0.624, 0.8972], ["Ta", 0.3085, 0.3018, 0.7513], ["O", 0.5197, 0.7785, 0.6464], ["Ta", 0.7806, 0.1477, 0.7085], ["Ta", 0.3854, 0.3637, 0.5156], ["O", 0.4866, 0.7642, 0.9513], ["O", 0.0247, 0.2418, 0.5951], ["O", 0.7965, 0.3129, 0.7295], ["O", 0.906, 0.7602, 0.8434]]}, "definitions": "The barrier for holes is the channel's valence edge less the insulator's, and that for electrons is the insulator's conduction edge less the channel's. By our own rule, the glass's valence edge passes over one filled level for every 20 anions, which in oxides usually puts it 0.2 to 0.7 eV under the highest, and with nitrogen can put it further. Its conduction edge passes over up to as many empty levels that are spread over fewer than ten atoms.", "run_times": ["r²SCAN and HSE06 on the channel's crystal in our DFT code (8 atoms): 26 s on 16 vCPUs (Intel Xeon).", "melt, quench and vibrations of the glass with PET-MAD, 6 runs (104 atoms): 1,534 to 1,599 s each on 4 vCPUs (AMD EPYC).", "r²SCAN relaxation of the glass in our DFT code, 6 runs (104 atoms): 231 to 659 s each on 16 vCPUs (AMD EPYC, Intel Xeon).", "levels of the glass in our DFT code, once with HSE06 and twice with dielectric-dependent PBE0, 6 runs (104 atoms): 315 to 992 s each on 16 vCPUs (AMD EPYC, Intel Xeon).", "melt and quench of the insulator on the channel with PET-MAD, 10 runs (208 atoms): 1,028 to 1,961 s each on 16 vCPUs (AMD EPYC, Intel Xeon).", "r²SCAN relaxation of the stack in our DFT code, 10 runs (208 atoms): 125 to 600 s each on 16 vCPUs (AMD EPYC, Intel Xeon)."]}